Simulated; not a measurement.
{"formula": "Ba3ZnIn2", "space_group": "Cmmm", "property": "relaxed structure and formation energy", "method": {"name": "r²SCAN", "program": "dft", "known_error": "On alloys and other crystals with few anions or none in our tests, it missed measured formation enthalpies by 0.05 eV per atom and volumes by 1.5% on average. Its competing phases and elements may have used any of our builds. Put on one zero, their energies agreed within 0.13 meV per atom in nine of ten, but about one magnetic run in fifty ended in another state."}, "notes": ["A learned potential took the relaxation's first steps, and DFT finished it. No distortion of lower symmetry was looked for, except any that an order of spins or orbitals brings, so the crystal may be unstable against one.", "The hull is built from a list of measured and predicted phases of these elements, in the same method. Most of those were relaxed by a learned potential and then loosely by DFT, which in a few left the potential's cell as it was.", "The states at the Fermi level are averaged over about 0.1 eV.", "A label such as Ba1 counts that element's sites, in the structure's order.", "The formation energy is relative to bcc Ba, hcp Zn and tetragonal In.", "Our list of phases has no other structure of this formula, so none was compared."], "structure": {"cell": {"a": 5.942, "b": 17.859, "c": 4.193}, "sites": [["Ba", "2a", 0, 0, 0], ["Ba", "4i", 0, 0.3409, 0], ["Zn", "2c", 0.5, 0, 0.5], ["In", "4j", 0, 0.1752, 0.5]], "relaxed_in": "r²SCAN", "before_relaxation": {"source": "a calculated one from the Alexandria database", "space_group": "Cmmm", "cell": {"a": 5.953, "b": 17.864, "c": 4.244}, "sites": [["Ba", "2a", 0, 0, 0], ["Ba", "4i", 0, 0.3407, 0], ["Zn", "2c", 0.5, 0, 0.5], ["In", "4j", 0, 0.1748, 0.5]]}}, "values": {"formation_energy_eV_per_atom": -0.4, "energy_above_hull_meV_per_atom": 59, "cohesive_energy_eV_per_atom": 2.46, "band_gap_eV": 0.0, "states_at_fermi_level_per_eV_per_atom": 0.78, "unenhanced_sommerfeld_coefficient_mJ_per_K2_per_mol_of_atoms": 1.84, "density_g_per_cm3": 5.28, "volume_Å3_per_atom": 37.08, "magnetic_order": "none", "dimensions_of_bonding": 3, "is_polar": false, "nearest_neighbours_Å": {"Ba–Zn": 3.53, "Ba–In": 3.63}, "neighbours": {"Ba1": "4 Zn at 3.64 Å, 4 In at 3.77 Å and 6 Ba (4 at 4.11 and 2 at 4.19 Å)", "Ba2": "2 Zn at 3.53 Å, 6 In (2 at 3.63 and 4 at 3.65 Å) and 4 Ba (2 at 4.11 and 2 at 4.19 Å)", "Zn": "8 Ba (4 at 3.53 and 4 at 3.64 Å) [cube]", "In": "8 Ba (2 at 3.63, 4 at 3.65 and 2 at 3.77 Å)"}, "shortest_distances_of_other_pairs_Å": {"In–In": 4.0}, "lowest_mixture_of_other_formulas": [{"formula": "BaIn", "space_group": "Cmcm", "share_of_atoms": 0.494, "formation_energy_eV_per_atom": -0.579, "structure_is_from": "the Materials Project"}, {"formula": "Ba28In11", "space_group": "Imm2", "share_of_atoms": 0.306, "formation_energy_eV_per_atom": -0.395, "structure_is_by_analogy": true}, {"formula": "BaZn5", "space_group": "Cmcm", "share_of_atoms": 0.2, "formation_energy_eV_per_atom": -0.26, "structure_is_from": "the Materials Project"}], "energy_above_that_mixture_meV_per_atom": 59}, "notes_on_the_results": {"notes": ["The relaxed crystal is itself among the listed phases, one from Alexandria.", "No lower state came from starting with parallel or opposed spins."]}, "run_times": {"relaxation_and_ground_state": ["The learned potential PET-MAD, first guess at the structure, which DFT may not use (6 atoms): 11 s on 4 vCPUs (AMD EPYC).", "r²SCAN single point, 7 runs: from 8 s (6 atoms, 144 k-points, light settings) to 25 s (12 atoms, 72 k-points, spin-polarised, light settings) on 4 vCPUs (AMD EPYC), summing to 1.9 min.", "r²SCAN single point, 2 runs (12 atoms, 72 k-points, spin-polarised, light settings): 10 to 12 s each on 16 vCPUs (AMD EPYC).", "r²SCAN relaxation, 2 runs (6 atoms, 5 steps): 10 s (200 k-points) and 14 s (384 k-points) on 16 vCPUs (AMD EPYC).", "r²SCAN single point with band energies (6 atoms, 240 k-points, bands at 183 k-points): 7 s on 16 vCPUs (AMD EPYC).", "Together these used 22 vCPU-minutes."]}}